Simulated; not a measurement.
{"material": "TiZn₂ on AlN(0001)", "family": "contacts to nitride semiconductors", "design": {"semiconductor": "AlN", "face": "(0001)", "contact": "TiZn2"}, "name": "TiZn₂ on AlN(0001)", "semiconductor": "AlN", "semiconductor_face": "(0001)", "contact": "TiZn2", "contact_structure": "relaxed from COD 1527930", "contact_space_group": "P6_3/mmc", "spin": "none, so any magnetic order is left out", "terminating_element": null, "segregated_element": null, "method": "Periodic cells of alternating semiconductor and contact, each with two interfaces and its own orientation of the contact, which takes the strain. The learned potential PET-MAD chose each cell's endings and arrangement. Our DFT code then relaxed all but the semiconductor's middle in r²SCAN (PAW, 480 eV). A barrier joins r²SCAN's Fermi level to the bulk's HSE06 band edges through the electrostatic potential in that middle, with spin–orbit coupling in the valence edge. It is the named face's, and the interface energy is the mean of that face's and the opposite one's. The interface energy is against the bulk semiconductor and the strained contact, whose strain energy is the learned potential's, at the chemical potentials given, which are in the middle of any range that is left free, and against the pure element for any added atoms. That with no reservoir has each cell at the potentials that favour it least, of those that the two crystals allow. A relaxation has settled once its forces are under 0.12 eV/Å and the next step promises under 0.03 eV, or once they are under 0.35 eV/Å and two steps have gained under 0.03 eV.", "check_against_measurements": {"summary": "This method failed its comparison with measurements on such contacts. Against published electron barriers of 13 contacts on GaN and AlN, it was 1.16 eV off (root mean square), though studies of n-type and p-type layers differ by more than that among themselves. Within one study, the difference between two contacts was 1.00 eV off, which is worse than the 0.42 eV of predicting none. AlGaN₂, BN, most compounds and interface energies are unchecked. That comparison came before the search was made to favour stoichiometric faces, and a rerun of most of its cases was still worse than predicting none. The calculated gaps of GaN and AlN are 3.15 and 5.61 eV, against a measured 3.43 (Liu et al., MRS Proceedings) and 6.02 (Physical Review B 82, 075208, 2010). So these values are this method's, and aren't known to be a real contact's.", "properties": {}}, "notes": ["with one cell, the barrier is that of the arrangement found, and another search could give a different one", "on this polar face the barrier is rough, as the potential's slope in the semiconductor's middle is followed in a straight line to the face", "every interface is clean and at 0 K; the search lets the outer 3 to 4 Å of each crystal mix, which for a reactive metal can take up most or all of the contact, as that may be only 11 Å thick", "the search is short and can miss the lowest arrangement, and the barriers have no image lowering or band bending", "the k-mesh is shifted to leave out the zone's centre, so states at a band's very edge aren't sampled; a negative barrier means that the Fermi level lies in the band, and its size is rough", "VASP supplied the band edges' small steps from the k-mesh to the true extrema, and the spin–orbit shift", "in choosing the cells, any more or less N than a stoichiometric face has was priced at whichever end of the semiconductor's range of chemical potentials favours it least", "the search could add or remove outer atoms, so the element that meets the contact needn't be the one that usually ends this face"], "electron_barrier_eV": 2.63, "hole_barrier_eV": 2.98, "hse06_band_gap_eV": 5.61, "interface_energy_J_per_m2": 1.92, "interface_energy_with_no_reservoir_J_per_m2": 1.94, "values_are": "means over the cells", "cells_without_a_result": 0, "barrier_standard_error_eV": 0.27, "barrier_standard_error_is": "from the 0.27 eV by which such a contact's cells usually scatter", "chemical_potentials_against_the_elements_eV": {"Al": -1.63, "N": -1.63, "Ti": -0.33, "Zn": -0.17}, "cells": [{"contact_face": "(0001)", "contact_strains_percent": [-5.3, -5.3], "area_angstrom2": 58.5, "formula": "Al63N63Ti28Zn57", "electron_barrier_eV": 2.63, "hole_barrier_eV": 2.98, "interface_energy_J_per_m2": 1.92, "rough_electron_barrier_at_the_opposite_face_eV": 1.88, "k_mesh": [4, 4, 1], "largest_force_eV_per_angstrom": 0.106, "relaxation_settled": true, "thickest_mixed_layer_angstrom": 0.0, "contact_atoms": 85, "contact_atoms_over_3.6_angstrom_from_the_semiconductors": 65, "structure_from_the_learned_potential": {"lattice_angstrom": [[-1.553, 8.069, 0.0], [-6.212, -5.38, 0.0], [1.56, 2.027, 43.099]], "species": ["Ti", "Ti", "Ti", "Zn", "Zn", "Zn", "Zn", "Zn", "Zn", "Zn", "Zn", "Zn", "Ti", "Ti", "Ti", "Ti", "N", "N", "N", "N", "N", "N", "N", "Al", "Al", "Al", "Al", "Al", "Al", "Al", "N", "N", "N", "N", "N", "N", "N", "Al", "Al", "Al", "Al", "Al", "Al", "Al", "N", "N", "N", "N", "N", "N", "N", "Al", "Al", "Al", "Al", "Al", "Al", "Al", "N", "N", "N", "N", "N", "N", "N", "Al", "Al", "Al", "Al", "Al", "Al", "Al", "N", "N", "N", "N", "N", "N", "N", "Al", "Al", "Al", "Al", "Al", "Al", "Al", "N", "N", "N", "N", "N", "N", "N", "Al", "Al", "Al", "Al", "Al", "Al", "Al", "N", "N", "N", "N", "N", "N", "N", "Al", "Al", "Al", "Al", "Al", "Al", "Al", "N", "N", "N", "N", "N", "N", "N", "Al", "Al", "Al", "Al", "Al", "Al", "Al", "N", "N", "N", "N", "N", "N", "N", "Al", "Al", "Al", "Al", "Al", "Al", "Al", "Zn", "Zn", "Zn", "Zn", "Zn", "Zn", "Zn", "Zn", "Zn", "Ti", "Ti", "Ti", "Zn", "Zn", "Zn", "Ti", "Ti", "Ti", "Zn", "Zn", "Zn", "Zn", "Zn", "Zn", "Zn", "Zn", "Zn", "Ti", "Ti", "Ti", "Zn", "Zn", "Zn", "Ti", "Ti", "Ti", "Zn", "Zn", "Zn", "Zn", "Zn", "Zn", "Zn", "Zn", "Zn", "Ti", "Ti", "Ti", "Zn", "Zn", "Zn", "Ti", "Ti", "Ti", "Zn", "Zn", "Zn", "Zn", "Zn", "Zn", "Zn", "Zn", "Zn", "Ti", "Ti", "Ti", "Zn", "Zn", "Zn"], "cartesian_positions_angstrom": [[-2.794, 3.188, -15.358], [-7.198, 2.52, -15.098], [-4.074, -1.046, -15.061], [-1.28, 4.601, -13.967], [-3.868, 5.102, -13.707], [-1.614, -0.599, -13.699], [-4.833, -3.072, -13.664], [-4.988, 2.948, -13.658], [-1.115, 1.964, -13.63], [-3.35, 1.093, -13.542], [-5.694, 0.591, -13.353], [-5.79, -4.992, -12.406], [-2.895, 3.464, -11.834], [-3.36, -1.444, -11.8], [-6.238, -1.645, -11.777], [-1.821, 6.016, -11.83], [-7.728, 2.614, -10.364], [-3.123, 5.369, -10.341], [-4.694, -2.571, -10.343], [-4.525, 2.736, -10.33], [-1.553, 2.733, -10.329], [-6.326, -0.044, -10.308], [-3.145, -0.097, -10.26], [-6.103, 1.809, -9.78], [-6.209, -3.633, -9.748], [-4.72, 4.484, -9.704], [-3.09, 1.72, -9.688], [-1.546, -0.874, -9.633], [-4.738, -0.835, -9.548], [-1.601, 4.467, -9.525], [-6.188, 1.789, -7.853], [-6.21, -3.599, -7.85], [-4.673, 4.502, -7.816], [-3.084, 1.772, -7.803], [-1.541, -0.9, -7.78], [-4.683, -0.881, -7.72], [-1.572, 4.48, -7.706], [-4.646, 2.69, -7.207], [-7.736, 2.685, -7.194], [-4.675, -2.698, -7.171], [-1.545, 2.661, -7.16], [-3.1, 0.0, -7.147], [-3.135, 5.383, -7.141], [-6.225, 0.031, -7.133], [-4.665, -2.695, -5.291], [-6.217, 0.01, -5.266], [-3.103, -0.002, -5.277], [-4.655, 2.69, -5.311], [0.007, -0.002, -5.305], [-1.548, 2.681, -5.284], [-3.116, 5.38, -5.272], [-6.211, -3.592, -4.668], [-1.557, 4.48, -4.669], [-4.661, -0.898, -4.67], [-6.207, 1.801, -4.669], [-1.548, -0.894, -4.668], [-3.107, 1.793, -4.671], [-4.666, 4.478, -4.67], [-6.212, -3.586, -2.781], [-1.553, 4.483, -2.781], [-4.659, -0.897, -2.781], [-6.212, 1.793, -2.781], [-1.553, -0.897, -2.781], [-3.106, 1.793, -2.781], [-4.659, 4.483, -2.781], [-4.659, -2.69, -2.193], [-6.212, 0.0, -2.193], [-3.106, 0.0, -2.193], [-4.659, 2.69, -2.193], [0.0, 0.0, -2.193], [-1.553, 2.69, -2.193], [-3.106, 5.38, -2.193], [-4.659, -2.69, -0.294], [-6.212, 0.0, -0.294], [-3.106, 0.0, -0.294], [-4.659, 2.69, -0.294], [0.0, 0.0, -0.294], [-1.553, 2.69, -0.294], [-3.106, 5.38, -0.294], [-6.212, -3.586, 0.294], [-1.553, 4.483, 0.294], [-4.659, -0.897, 0.294], [-6.212, 1.793, 0.294], [-1.553, -0.897, 0.294], [-3.106, 1.793, 0.294], [-4.659, 4.483, 0.294], [-6.212, -3.586, 2.193], [-1.553, 4.483, 2.193], [-4.659, -0.897, 2.193], [-6.212, 1.793, 2.193], [-1.553, -0.897, 2.193], [-3.106, 1.793, 2.193], [-4.659, 4.483, 2.193], [-4.659, -2.69, 2.781], [-6.212, 0.0, 2.781], [-3.106, 0.0, 2.781], [-4.659, 2.69, 2.781], [0.0, 0.0, 2.781], [-1.553, 2.69, 2.781], [-3.106, 5.38, 2.781], [-4.659, -2.688, 4.689], [-6.21, -0.001, 4.689], [-3.108, -0.001, 4.689], [-4.66, 2.69, 4.688], [0.0, 0.0, 4.689], [-1.552, 2.69, 4.688], [-3.106, 5.38, 4.687], [-6.21, -3.586, 5.262], [-1.552, 4.484, 5.258], [-4.659, -0.896, 5.268], [-6.212, 1.792, 5.261], [-1.554, -0.895, 5.261], [-3.106, 1.793, 5.258], [-4.66, 4.484, 5.259], [-1.552, 4.483, 7.172], [-3.107, 1.794, 7.172], [-4.658, 4.485, 7.172], [-6.211, 1.791, 7.178], [-1.556, -0.894, 7.177], [-6.208, -3.584, 7.178], [-4.658, -0.896, 7.192], [-1.555, 2.69, 7.73], [-4.658, 2.693, 7.731], [-3.104, 5.38, 7.731], [-7.765, 2.69, 7.734], [-6.218, -0.0, 7.746], [-4.654, -2.693, 7.746], [-3.104, 0.008, 7.746], [-1.558, 2.687, 9.651], [-4.661, 2.696, 9.652], [-3.101, 5.38, 9.652], [-0.001, -0.0, 9.657], [-6.231, -0.005, 9.68], [-4.647, -2.701, 9.681], [-3.102, 0.019, 9.68], [-6.214, -3.584, 10.245], [-6.21, 1.792, 10.247], [-4.66, -0.895, 10.25], [-1.557, -0.897, 10.25], [-3.112, 1.806, 10.272], [-4.647, 4.483, 10.273], [-1.561, 4.472, 10.274], [-4.17, 2.718, 12.654], [-1.814, 3.117, 12.656], [-3.337, 4.956, 12.65], [-3.352, -1.334, 12.708], [-5.702, -1.798, 12.711], [-4.927, 0.47, 12.704], [-6.453, -4.005, 12.851], [-6.464, 2.224, 12.851], [-1.066, -0.88, 12.855], [-1.061, 5.347, 14.275], [-2.614, 0.95, 14.277], [-5.644, 4.491, 14.28], [-4.659, -0.886, 14.818], [-3.106, 3.597, 14.816], [-0.0, 0.011, 14.864], [-0.516, 2.71, 15.344], [-2.081, -1.788, 15.345], [-5.167, 1.796, 15.346], [-5.979, -0.429, 16.906], [-1.322, 0.469, 16.914], [-4.425, 4.054, 16.908], [-1.288, 6.706, 16.913], [-2.84, 2.226, 16.907], [-4.394, -2.258, 16.906], [-2.05, 4.513, 16.908], [-3.602, 0.03, 16.906], [-5.153, -4.452, 16.914], [-5.172, 1.801, 18.444], [-0.517, 2.702, 18.443], [-3.625, 6.283, 18.443], [-1.551, 8.08, 18.99], [-3.104, 3.596, 18.99], [-4.656, -0.886, 18.989], [-1.034, 5.39, 19.546], [-2.586, 0.906, 19.546], [-5.693, 4.491, 19.546], [-4.92, 0.486, 21.069], [-0.261, 1.382, 21.072], [-3.368, 4.969, 21.069], [-4.159, 2.684, 21.074], [-5.713, -1.801, 21.069], [-1.055, -0.903, 21.07], [-6.442, 2.244, 21.07], [-1.782, 3.14, 21.072], [-3.336, -1.342, 21.075], [-1.035, 5.388, 22.596], [-2.584, 0.906, 22.607], [-5.692, 4.494, 22.606], [-0.006, 0.01, 23.152], [-3.102, 3.6, 23.153], [-4.659, -0.895, 23.154], [-5.172, 1.801, 23.699], [-0.511, 2.696, 23.713], [-3.627, 6.291, 23.714], [-5.983, -0.442, 25.221], [-1.309, 0.472, 25.277], [-4.423, 4.064, 25.242], [-1.3, 6.704, 25.217], [-2.825, 2.225, 25.24], [-4.386, -2.249, 25.282], [-2.062, 4.502, 25.225], [-3.598, 0.031, 25.225], [-5.15, -4.45, 25.222], [-5.175, 1.795, 26.642], [-0.462, 2.68, 26.824], [-3.642, 6.343, 26.826], [-1.446, 8.068, 27.345], [-3.197, 3.507, 27.377], [-4.659, -0.79, 27.363]]}, "structure_relaxed_in_r2scan": {"lattice_angstrom": [[-1.553, 8.069, 0.0], [-6.212, -5.38, 0.0], [1.483, 2.043, 43.101]], "species": ["Ti", "Ti", "Ti", "Zn", "Zn", "Zn", "Zn", "Zn", "Zn", "Zn", "Zn", "Zn", "Ti", "Ti", "Ti", "Ti", "N", "N", "N", "N", "N", "N", "N", "Al", "Al", "Al", "Al", "Al", "Al", "Al", "N", "N", "N", "N", "N", "N", "N", "Al", "Al", "Al", "Al", "Al", "Al", "Al", "N", "N", "N", "N", "N", "N", "N", "Al", "Al", "Al", "Al", "Al", "Al", "Al", "N", "N", "N", "N", "N", "N", "N", "Al", "Al", "Al", "Al", "Al", "Al", "Al", "N", "N", "N", "N", "N", "N", "N", "Al", "Al", "Al", "Al", "Al", "Al", "Al", "N", "N", "N", "N", "N", "N", "N", "Al", "Al", "Al", "Al", "Al", "Al", "Al", "N", "N", "N", "N", "N", "N", "N", "Al", "Al", "Al", "Al", "Al", "Al", "Al", "N", "N", "N", "N", "N", "N", "N", "Al", "Al", "Al", "Al", "Al", "Al", "Al", "N", "N", "N", "N", "N", "N", "N", "Al", "Al", "Al", "Al", "Al", "Al", "Al", "Zn", "Zn", "Zn", "Zn", "Zn", "Zn", "Zn", "Zn", "Zn", "Ti", "Ti", "Ti", "Zn", "Zn", "Zn", "Ti", "Ti", "Ti", "Zn", "Zn", "Zn", "Zn", "Zn", "Zn", "Zn", "Zn", "Zn", "Ti", "Ti", "Ti", "Zn", "Zn", "Zn", "Ti", "Ti", "Ti", "Zn", "Zn", "Zn", "Zn", "Zn", "Zn", "Zn", "Zn", "Zn", "Ti", "Ti", "Ti", "Zn", "Zn", "Zn", "Ti", "Ti", "Ti", "Zn", "Zn", "Zn", "Zn", "Zn", "Zn", "Zn", "Zn", "Zn", "Ti", "Ti", "Ti", "Zn", "Zn", "Zn"], "cartesian_positions_angstrom": [[-2.74, 3.165, -15.316], [-7.114, 2.427, -15.024], [-4.021, -1.054, -14.981], [-1.22, 4.639, -13.984], [-3.843, 5.107, -13.676], [-1.568, -0.603, -13.677], [-4.782, -3.114, -13.622], [-4.918, 2.935, -13.589], [-1.054, 1.952, -13.597], [-3.286, 1.086, -13.517], [-5.599, 0.547, -13.283], [-5.763, -5.014, -12.355], [-2.835, 3.495, -11.839], [-3.382, -1.388, -11.818], [-6.244, -1.656, -11.76], [-1.764, 5.979, -11.81], [-7.721, 2.633, -10.319], [-3.114, 5.369, -10.291], [-4.693, -2.575, -10.292], [-4.547, 2.727, -10.24], [-1.547, 2.726, -10.283], [-6.324, -0.03, -10.246], [-3.142, -0.09, -10.219], [-6.111, 1.813, -9.753], [-6.201, -3.625, -9.729], [-4.714, 4.489, -9.7], [-3.095, 1.724, -9.688], [-1.541, -0.874, -9.644], [-4.734, -0.834, -9.555], [-1.601, 4.466, -9.523], [-6.192, 1.791, -7.808], [-6.208, -3.594, -7.811], [-4.67, 4.509, -7.784], [-3.082, 1.773, -7.773], [-1.538, -0.9, -7.76], [-4.683, -0.88, -7.7], [-1.571, 4.477, -7.683], [-4.644, 2.695, -7.218], [-7.738, 2.686, -7.194], [-4.67, -2.693, -7.174], [-1.546, 2.662, -7.162], [-3.098, -0.001, -7.159], [-3.131, 5.385, -7.147], [-6.226, 0.029, -7.138], [-4.665, -2.694, -5.276], [-6.216, 0.01, -5.253], [-3.101, -0.003, -5.266], [-4.654, 2.692, -5.296], [0.007, 0.001, -5.289], [-1.547, 2.682, -5.269], [-3.114, 5.383, -5.26], [-6.21, -3.591, -4.675], [-1.556, 4.481, -4.679], [-4.66, -0.898, -4.681], [-6.205, 1.802, -4.68], [-1.547, -0.893, -4.677], [-3.108, 1.793, -4.682], [-4.664, 4.48, -4.681], [-6.212, -3.586, -2.781], [-1.553, 4.483, -2.781], [-4.659, -0.897, -2.781], [-6.212, 1.793, -2.781], [-1.553, -0.897, -2.781], [-3.106, 1.793, -2.781], [-4.659, 4.483, -2.781], [-4.659, -2.69, -2.193], [-6.212, 0.0, -2.193], [-3.106, 0.0, -2.193], [-4.659, 2.69, -2.193], [0.0, 0.0, -2.193], [-1.553, 2.69, -2.193], [-3.106, 5.38, -2.193], [-4.659, -2.69, -0.294], [-6.212, 0.0, -0.294], [-3.106, 0.0, -0.294], [-4.659, 2.69, -0.294], [0.0, 0.0, -0.294], [-1.553, 2.69, -0.294], [-3.106, 5.38, -0.294], [-6.212, -3.586, 0.294], [-1.553, 4.483, 0.294], [-4.659, -0.897, 0.294], [-6.212, 1.793, 0.294], [-1.553, -0.897, 0.294], [-3.106, 1.793, 0.294], [-4.659, 4.483, 0.294], [-6.212, -3.586, 2.193], [-1.553, 4.483, 2.193], [-4.659, -0.897, 2.193], [-6.212, 1.793, 2.193], [-1.553, -0.897, 2.193], [-3.106, 1.793, 2.193], [-4.659, 4.483, 2.193], [-4.659, -2.69, 2.781], [-6.212, 0.0, 2.781], [-3.106, 0.0, 2.781], [-4.659, 2.69, 2.781], [0.0, 0.0, 2.781], [-1.553, 2.69, 2.781], [-3.106, 5.38, 2.781], [-4.658, -2.687, 4.677], [-6.209, -0.001, 4.677], [-3.107, -0.002, 4.677], [-4.659, 2.69, 4.677], [0.001, 0.0, 4.678], [-1.551, 2.689, 4.677], [-3.105, 5.381, 4.677], [-6.209, -3.586, 5.273], [-1.55, 4.483, 5.268], [-4.658, -0.896, 5.28], [-6.212, 1.792, 5.272], [-1.553, -0.895, 5.272], [-3.105, 1.792, 5.268], [-4.659, 4.484, 5.268], [-1.55, 4.482, 7.163], [-3.106, 1.793, 7.162], [-4.656, 4.486, 7.163], [-6.21, 1.79, 7.168], [-1.554, -0.895, 7.169], [-6.208, -3.584, 7.17], [-4.657, -0.896, 7.183], [-1.554, 2.688, 7.755], [-4.657, 2.692, 7.752], [-3.102, 5.379, 7.754], [-7.762, 2.69, 7.761], [-6.215, -0.001, 7.771], [-4.653, -2.692, 7.772], [-3.102, 0.006, 7.771], [-1.554, 2.682, 9.652], [-4.662, 2.694, 9.647], [-3.097, 5.382, 9.652], [0.004, 0.0, 9.654], [-6.225, -0.008, 9.677], [-4.642, -2.697, 9.678], [-3.101, 0.016, 9.677], [-6.206, -3.585, 10.284], [-6.208, 1.789, 10.288], [-4.656, -0.894, 10.302], [-1.551, -0.894, 10.286], [-3.111, 1.804, 10.291], [-4.644, 4.479, 10.287], [-1.558, 4.472, 10.289], [-4.165, 2.708, 12.613], [-1.811, 3.128, 12.63], [-3.36, 4.952, 12.615], [-3.353, -1.332, 12.723], [-5.704, -1.797, 12.703], [-4.92, 0.471, 12.699], [-6.446, -4.0, 12.827], [-6.461, 2.211, 12.835], [-1.07, -0.883, 12.83], [-1.097, 5.328, 14.206], [-2.602, 0.996, 14.217], [-5.62, 4.464, 14.205], [-4.656, -0.882, 14.804], [-3.108, 3.594, 14.796], [-0.004, 0.001, 14.844], [-0.517, 2.697, 15.373], [-2.09, -1.773, 15.355], [-5.198, 1.798, 15.356], [-5.99, -0.431, 16.89], [-1.333, 0.466, 16.912], [-4.435, 4.053, 16.893], [-1.303, 6.701, 16.911], [-2.851, 2.224, 16.893], [-4.4, -2.259, 16.888], [-2.059, 4.51, 16.891], [-3.615, 0.034, 16.888], [-5.161, -4.453, 16.908], [-5.18, 1.804, 18.431], [-0.521, 2.7, 18.433], [-3.635, 6.277, 18.437], [-1.562, 8.082, 18.992], [-3.111, 3.593, 18.983], [-4.664, -0.89, 18.982], [-1.045, 5.393, 19.541], [-2.6, 0.904, 19.543], [-5.708, 4.491, 19.555], [-4.929, 0.484, 21.07], [-0.27, 1.382, 21.08], [-3.376, 4.967, 21.078], [-4.166, 2.677, 21.076], [-5.722, -1.805, 21.071], [-1.065, -0.907, 21.074], [-6.449, 2.24, 21.077], [-1.79, 3.137, 21.078], [-3.344, -1.347, 21.077], [-1.046, 5.387, 22.604], [-2.594, 0.908, 22.611], [-5.7, 4.493, 22.617], [-0.014, 0.005, 23.162], [-3.112, 3.6, 23.168], [-4.669, -0.9, 23.163], [-5.182, 1.794, 23.711], [-0.515, 2.696, 23.727], [-3.64, 6.295, 23.729], [-5.997, -0.446, 25.24], [-1.319, 0.471, 25.307], [-4.437, 4.065, 25.274], [-1.32, 6.697, 25.236], [-2.83, 2.222, 25.262], [-4.401, -2.253, 25.318], [-2.077, 4.5, 25.265], [-3.609, 0.027, 25.241], [-5.165, -4.453, 25.243], [-5.191, 1.789, 26.629], [-0.466, 2.692, 26.844], [-3.673, 6.349, 26.852], [-1.457, 8.057, 27.378], [-3.205, 3.499, 27.416], [-4.671, -0.787, 27.405]]}}], "run_times": ["structure search with the learned potential PET-MAD, 2 runs (211 to 252 atoms): 908 to 1,991 s each on 16 vCPUs (AMD EPYC, Intel Xeon).", "r²SCAN relaxation in our DFT code (211 atoms): 375 s on 16 vCPUs (AMD EPYC).", "r²SCAN single point in our DFT code (211 atoms): 4,185 s on 16 vCPUs (Intel Xeon)."]}